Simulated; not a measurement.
{"formula": "Cs2I3O8(IO3)", "space_group": "P6_3", "property": "electric field gradients and quadrupole couplings", "method": {"name": "r²SCAN", "program": "dft", "known_error": "In our tests on 74 crystals, 83 quadrupole couplings of various elements lay typically 10% from the measured ones, and within 25% four times in five, though small ones can be far off."}, "notes": ["The gradients are for atoms at rest. Vzz is the tensor's principal value of largest size. A coupling is the size of eQVzz/h, for the isotope's tabulated quadrupole moment Q (Stone, IAEA, INDC(NDS)-0833, 2021). A site's number counts its element's sites in the structure's order.", "Spin–orbit coupling is left out, which can move the gradients at and beside I. In our tests it moved some heavy elements' by next to nothing, and Bi's in Bi₂Se₃ by over half.", "The remaining notes are on the crystal's structure and ground state.", "The gap in r²SCAN is typically 20 to 30% too narrow, by our tests."], "caution": "Some of these results are doubtful; see the notes after them.", "structure": {"cell": {"a": 7.311, "c": 13.874}, "sites": [["Cs", "2b", "1/3", "2/3", 0], ["Cs", "2b", "1/3", "2/3", 0.3722], ["I", "2a", 0, 0, 0.4262], ["I", "6c", 0.1407, 0.807, 0.6761], ["O", "2a", 0, 0, 0.1682], ["O", "2b", "1/3", "2/3", 0.6957], ["O", "6c", 0.0535, 0.6672, 0.1837], ["O", "6c", 0.0931, 0.8404, 0.8662], ["O", "6c", 0.1147, 0.7616, 0.5486]], "relaxed_in": "r²SCAN", "starting_structure": "a calculated one from the Materials Project"}, "values": {"sites": {"Cs1": {"Vzz_1e21_V_per_m2": 2.08, "asymmetry": 0.0, "isotope": "133Cs", "quadrupole_coupling_size_MHz": 0.172, "highest_NQR_line_MHz": 0.037}, "Cs2": {"Vzz_1e21_V_per_m2": -5.31, "asymmetry": 0.0, "isotope": "133Cs", "quadrupole_coupling_size_MHz": 0.44, "highest_NQR_line_MHz": 0.094}, "I1": {"Vzz_1e21_V_per_m2": -53.5, "asymmetry": 0.0, "Vzz_axis": "along c", "isotope": "127I", "quadrupole_coupling_size_MHz": 891, "highest_NQR_line_MHz": 267}, "I2": {"Vzz_1e21_V_per_m2": -64.3, "asymmetry": 0.81, "Vzz_axis": "at 55° to its shortest bond (to O)", "isotope": "127I", "quadrupole_coupling_size_MHz": 1069, "highest_NQR_line_MHz": 292}, "O1": {"Vzz_1e21_V_per_m2": -12.4, "asymmetry": 0.0, "isotope": "17O", "quadrupole_coupling_size_MHz": 7.66, "highest_NQR_line_MHz": 2.3}, "O2": {"Vzz_1e21_V_per_m2": -10.6, "asymmetry": 0.0, "isotope": "17O", "quadrupole_coupling_size_MHz": 6.56, "highest_NQR_line_MHz": 1.97}, "O3": {"Vzz_1e21_V_per_m2": 15.9, "asymmetry": 0.08, "isotope": "17O", "quadrupole_coupling_size_MHz": 9.87, "highest_NQR_line_MHz": 2.96}, "O4": {"Vzz_1e21_V_per_m2": 13.9, "asymmetry": 0.05, "isotope": "17O", "quadrupole_coupling_size_MHz": 8.62, "highest_NQR_line_MHz": 2.58}, "O5": {"Vzz_1e21_V_per_m2": 14.2, "asymmetry": 0.14, "isotope": "17O", "quadrupole_coupling_size_MHz": 8.76, "highest_NQR_line_MHz": 2.62}}}, "ground_state": {"method": "r²SCAN", "program": "dft", "energy_above_hull_meV_per_atom": 0, "magnetic_order": "none"}, "notes_on_the_results": {"notes": ["By Löwdin's projections, I1's p orbital along the axis of Vzz holds 1.18 electrons, and the two across it 0.84 each on average; I2's p orbital along the axis of Vzz holds 1.13 electrons, and the two across it 0.85 each on average. These counts move charge from anions to cations, so they compare only between sites with like neighbours, and to about 0.03 electron. In our tests such counts followed large changes of a gradient, but not always those of about 10%.", "Where the asymmetry is near 1, Vzz's sign and axis say little."]}, "run_times": {"this_property": ["r²SCAN single point with electric field gradients (34 atoms, 75 k-points): 16 s on 16 vCPUs (AMD EPYC).", "r²SCAN single point (34 atoms, 75 k-points): 25 s on 16 vCPUs (AMD EPYC).", "Together these used 11 vCPU-minutes."]}}